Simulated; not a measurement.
{"formula": "BaMgAsF", "space_group": "P4/nmm", "property": "point defect", "of": {"defect": "Li on Mg's site"}, "method": {"name": "r²SCAN supercell at one k-point, searched from several starting structures in PBEsol, corrected for its size, and set against HSE06's band edges", "program": "VASP 6.6.1, with our DFT code for the band edges and the permittivity, and pydefect 0.10.1 for the correction", "known_error": "Twenty-four acceptors' levels were 0.26 eV from measured ones on average, and mostly too deep; formation energies were 0.5 eV off for Schottky and Frenkel pairs, nearly all in halides, and a like calculation of neutral oxygen vacancies was 0.8 eV off."}, "notes": ["Charges from +1 to −1 were calculated, in a supercell of 48 atoms whose images lie 9.8 Å apart. There, at one mean-value k-point, away from Γ, VASP relaxed eight defect structures with PBEsol, and then, with r²SCAN, the best at each charge that the defect held. A relaxation stops, often at its first step in the second functional, once it is predicted to gain under 4 meV more in the first or 8 meV in the second, and that gain is counted. One that runs out of steps may have up to 50 meV left. The size correction (after Kumagai and Oba) uses a static permittivity of 13.1 to 13.7 by axis.", "Only the nearest neighbours are listed, so longer bonds may be left out.", "The remaining notes are on the crystal's structure and ground state.", "The gap in r²SCAN is typically 20 to 30% too narrow, by our tests."], "values": {"host_band_gap_eV": 2.2, "stable_charges": [0, -1], "transition_levels": [{"charges": "0/-1", "above_valence_band_eV": 0.09, "below_conduction_band_eV": 2.11, "kind": "shallow acceptor"}], "formation_energy_with_fermi_level_at_valence_band_top_eV": {"0": 1.03, "-1": 1.12}, "formation_energy_with_fermi_level_in_mid_gap_eV": 0.02, "growth_for_these_energies": {"favours_the_defect": "most", "chemical_potentials_from_elements_at_0_K_eV": {"Li": -0.95, "Mg": -1.3}, "in_equilibrium_with": ["solid BaAs (structure by analogy)", "solid LiF from the Materials Project"]}}, "structure": {"origin_choice": 2, "cell": {"a": 4.397, "c": 9.608}, "sites": [["Ba", "2c", 0.25, 0.25, 0.346], ["Mg", "2a", 0.75, 0.25, 0], ["As", "2c", 0.25, 0.25, 0.8401], ["F", "2b", 0.75, 0.25, 0.5]], "relaxed_in": "r²SCAN", "starting_structure": "a calculated one, made by putting other elements into a structure from the Materials Project or the Crystallography Open Database and relaxing it with the learned potential PET-OMat"}, "ground_state": {"method": "r²SCAN", "program": "our DFT code", "energy_above_hull_meV_per_atom": 0, "magnetic_order": "none"}, "notes_on_the_results": {"notes": ["Aligned by the mean electrostatic potential, HSE06's valence-band top lies 0.24 eV below r²SCAN's, and its conduction-band bottom 0.02 eV above r²SCAN's, whose gap is 1.93 eV with the supercell's settings. Unless it is said below, a deep level stays put while those edges move, so its depth changes by that edge's shift.", "The level (0/−1) is shallow: no deeper state of its hole was found by a search that began in PBEsol, and a hydrogen-like model with a calculated band mass of 1.1 free-electron masses binds it by roughly 0.086 eV.", "At a charge of −1, it has 4 As at 2.71 Å and 4 Mg at 3.03 Å, where Mg had 4 As at 2.68 Å and 4 Mg at 3.11 Å.", "F₂ is taken as no richer than at 1000 K and 1 bar, and all else is at 0 K. With the Fermi level less than 1.08 eV below the conduction-band bottom its energy is below zero, so it would form until it had pushed the Fermi level back."]}, "run_times": {"this_property": ["Our DFT code, r²SCAN single point (8 atoms, 64 k-points): 8 s on 4 vCPUs (AMD EPYC).", "Our DFT code, HSE06 single point (8 atoms, 64 k-points): 23 s on 16 vCPUs (AMD EPYC).", "Our DFT code, r²SCAN single point with band energies (8 atoms, 147 k-points, bands at 4 k-points): 8 s on 4 vCPUs (AMD EPYC).", "Our DFT code, r²SCAN DFPT Γ-point phonons, permittivity and Born charges with their ground state (8 atoms, 72 k-points, further k-points of its own for the field's response): 32 s on 16 vCPUs (AMD EPYC).", "pydefect, finite-size charge corrections, 7 runs: 2 to 4 s each on 4 vCPUs, summing to 18 s.", "Its runs, timed or not, include those on the perfect crystal, and any on an element, but not those behind its hull of competing phases."]}}